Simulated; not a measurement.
{"formula": "MgB4", "space_group": "Pnma", "property": "point defect", "of": {"defect": "interstitial H"}, "method": {"name": "HSE06 supercell at one k-point, with the atoms held where r²SCAN left them after a search in PBEsol, and corrected for its size", "program": "VASP 6.6.1, with our DFT code for the band gap and the permittivities, and pydefect 0.10.1 for the correction", "known_error": "Hydrogen's levels were 0.09 eV from measured ones on average in eight semiconductors."}, "notes": ["Charges from +1 to −1 were calculated, in a supercell of 120 atoms whose images lie 10.2 Å apart. There, at one k-point, VASP relaxed 13 defect structures with PBEsol, and then, with r²SCAN, the best at each charge that the defect held. A relaxation stops, often at its first step in the second functional, once it is predicted to gain under 4 meV more in the first or 8 meV in the second, and that gain is counted. One that runs out of steps may have up to 50 meV left. The size correction (after Kumagai and Oba) uses a static permittivity of 11 to 37 by axis.", "Only a few of its possible places were calculated, so a lower one may have been missed. Only the nearest neighbours are listed, so longer bonds may be left out."], "caution": "Some of these results are doubtful; see the notes after them.", "structure": {"cell": {"a": 5.483, "b": 4.38, "c": 7.398}, "sites": [["Mg", "4c", 0.043, 0.25, 0.1386], ["B", "4c", 0.0521, 0.25, 0.6478], ["B", "4c", 0.2214, 0.25, 0.8477], ["B", "8d", 0.1328, 0.0581, 0.4372]], "relaxed_in": "r²SCAN", "starting_structure": "a measured one from the Crystallography Open Database"}, "values": {"host_band_gap_eV": 0.67}, "ground_state": {"method": "r²SCAN", "program": "our DFT code", "energy_above_hull_meV_per_atom": 0, "magnetic_order": "none"}, "notes_on_the_results": {"notes": ["VASP then ran HSE06 on two of the defect's structures and on the perfect cell, with the atoms held. Those are the states that were stable in r²SCAN or might become so, and the hybrid hasn't tested any other charge. The valence-band top is the perfect cell's highest level, moved by r²SCAN's step from its k-point to the true top, and the gap of 0.7 eV is HSE06's by our DFT code.", "As the Fermi level rises through the gap, the defect's charge seems to go from +1 to −1. (+1/−1) isn't settled: at a charge of 0, its hole might trap itself in so polar a crystal, and no distortion that would trap it was calculated. Whatever that state's energy, the charges +1 and −1 cross 0.33 eV above the valence-band top and 0.34 eV below the conduction-band bottom, so the acceptor level is at least that deep. The charge of +1 may not be stable at all, since the state at a charge of 0 may lie lower.", "Counting from the valence-band top, the study from r²SCAN's energies, in the same gap, has (+1/−1) unsettled at 0.34 eV.", "At a charge of +1, it has 2 B at 1.32 to 1.38 Å. At a charge of −1, it has 1 B at 1.25 Å.", "The remaining notes are on the crystal's structure and ground state.", "In r²SCAN, a gap as narrow as this crystal's is often half the real one, or less."]}, "run_times": {"this_property": ["Our DFT code, r²SCAN single point (20 atoms, 48 k-points): 4 s on 4 vCPUs (AMD EPYC).", "Our DFT code, HSE06 single point with band energies (20 atoms, 108 k-points, bands at 3 k-points): 43 s on 16 vCPUs (AMD EPYC).", "Our DFT code, r²SCAN single point with band energies (20 atoms, 96 k-points, bands at 4 k-points): 9 s on 4 vCPUs (Intel Xeon).", "Our DFT code, r²SCAN DFPT Γ-point phonons, permittivity and Born charges with their ground state (20 atoms, 120 k-points, 1,568-point k-mesh for the field's response in a reduced basis): 3.5 min on 16 vCPUs (AMD EPYC).", "pydefect, finite-size charge corrections, 15 runs: 2 s each on 4 vCPUs (AMD EPYC), summing to 30 s.", "Its runs, timed or not, include those on the perfect crystal, and the semilocal search for the defect's structures."]}}